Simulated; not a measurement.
{"formula": "BaTe3", "space_group": "P-42_1m", "property": "lattice thermal conductivity", "of": {"temperature_K": 300}, "method": {"name": "the phonons' Boltzmann equation with three-phonon, four-phonon and isotope scattering, and wave-like tunnelling between branches, on forces from r²SCAN+rVV10", "program": "The DFT code, phono3py 4.13 and FourPhonon 1.3, with our own scripts for the force constants", "known_error": "In our test of r²SCAN near 300 K on 44 crystals that are bonded in three dimensions, it lay typically 13% above single crystals' measured values and 50% above polycrystals', and one in ten was off by a factor of 2."}, "notes": ["The conductivity is a mean over directions, for the perfect lattice as it is at 0 K, whether or not that survives to this temperature.", "The force constants were fitted to the forces in 140 randomly displaced supercells, with Born charges found by perturbation theory with r²SCAN.", "The strongest bonds set the cubic forces' share, which says little of a loosely held atom.", "The carriers' medians are weighted by the heat that each mode carries, and that of the free path needn't be the product of the other two. These medians follow whichever modes still carry the heat, so more scattering can raise them.", "Branches are counted from the lowest at each wavevector.", "The phonons' mesh has 1,377 wavevectors, and a listed mode's share of the heat is that of all its equivalent wavevectors together. The modes nearest Γ also stand for the longer waves that the mesh misses, so their shares, and those of the lowest frequencies, depend on the mesh.", "Tunnelling between branches is in the conductivity, and is left out of the shares of the heat and of the medians.", "The grains' walls are taken to scatter every phonon. The values by axis within one grain have the bulk crystal's tunnelling.", "An element's sites are numbered in the order in which the structure lists them.", "Wavevectors q are in the reciprocal axes of the conventional cell.", "The values leave out spin–orbit coupling.", "The remaining notes are on the crystal's structure and ground state.", "Without spin–orbit coupling, a narrow gap in r²SCAN+rVV10 of a compound of Sb, Te, Hg or Tl can be too wide as well as too narrow."], "values": {"conductivity_W_per_m_K": 0.84, "conductivity_by_axis_W_per_m_K": {"a": 0.77, "b": 0.77, "c": 0.96}, "isotopically_pure_conductivity_W_per_m_K": 0.84, "conductivity_in_100_nm_grains_W_per_m_K": 0.69, "conductivity_by_axis_within_one_100_nm_grain_W_per_m_K": {"a": 0.62, "b": 0.62, "c": 0.83}, "frequency_below_which_heat_is_carried_in_100_nm_grains_cm-1": {"50%": 38, "90%": 81}, "percent_of_heat_by_the_lowest_three_branches_in_100_nm_grains": 59, "lattice_thermal_diffusivity_mm2_per_s": 0.72, "isochoric_heat_capacity_MJ_per_m3_K": 1.16, "heat_carriers": {"median_free_path_nm": 8.1, "median_speed_km_per_s": 1.4, "median_lifetime_ps": 5.8, "percent_of_heat_capacity_that_carries_half_the_heat": 2.0}, "frequency_below_which_heat_is_carried_cm-1": {"50%": 32, "90%": 76}, "percent_of_heat_by_frequency_cm-1": {"0 to 10": 4, "10 to 20": 25, "20 to 30": 17, "30 to 40": 15, "40 to 50": 9, "50 to 60": 8, "60 to 70": 7, "70 to 80": 5, "80 to 90": 4, "over 90": 5}, "percent_of_heat_by_branch": {"1": 24, "2": 18, "3": 24, "4": 4, "5": 3, "6": 3, "7 to 24": 24}, "modes_that_carry_the_most_heat": [{"branch": 3, "at": "q = (1/9, 0, 0)", "equivalent_wavevectors": 4, "frequency_cm-1": 13, "speed_km_per_s": 2.7, "lifetime_ps": 70, "percent_of_heat": 5.5}, {"branch": 1, "at": "q = (1/9, 0, 1/17)", "equivalent_wavevectors": 8, "frequency_cm-1": 10, "speed_km_per_s": 1.6, "lifetime_ps": 66, "percent_of_heat": 3.0}, {"branch": 2, "at": "q = (1/9, 0, 0)", "equivalent_wavevectors": 4, "frequency_cm-1": 10, "speed_km_per_s": 2.1, "lifetime_ps": 42, "percent_of_heat": 2.1}, {"branch": 3, "at": "q = (1/9, 0, 1/17)", "equivalent_wavevectors": 8, "frequency_cm-1": 19, "speed_km_per_s": 2.9, "lifetime_ps": 14, "percent_of_heat": 2.0}, {"branch": 3, "at": "q = (0, 0, 1/17)", "equivalent_wavevectors": 2, "frequency_cm-1": 13, "speed_km_per_s": 2.8, "lifetime_ps": 48, "percent_of_heat": 2.0}, {"branch": 3, "at": "q = (1/9, 1/9, 0)", "equivalent_wavevectors": 4, "frequency_cm-1": 21, "speed_km_per_s": 3.1, "lifetime_ps": 20, "percent_of_heat": 1.8}, {"branch": 2, "at": "q = (1/9, 0, 1/17)", "equivalent_wavevectors": 8, "frequency_cm-1": 13, "speed_km_per_s": 2.0, "lifetime_ps": 21, "percent_of_heat": 1.4}, {"branch": 1, "at": "q = (1/9, 0, 0)", "equivalent_wavevectors": 4, "frequency_cm-1": 9, "speed_km_per_s": 1.9, "lifetime_ps": 35, "percent_of_heat": 1.4}], "heat_capacity_weighted_anharmonic_linewidth_percent_of_frequency": 2.8, "cubic_forces_at_classical_thermal_displacements_percent_of_harmonic": 23, "four_phonon_percent_of_heat_carrying_phonons_scattering": 9, "tunnelling_percent_of_conductivity": 10}, "structure": {"cell": {"a": 7.967, "c": 4.415}, "sites": [["Ba", "2a", 0, 0, 0], ["Te", "2c", 0, 0.5, 0.1175], ["Te", "4e", 0.2001, 0.7001, 0.4961]], "relaxed_in": "r²SCAN+rVV10", "starting_structure": "a calculated one from the Materials Project"}, "ground_state": {"method": "r²SCAN+rVV10", "program": "dft", "energy_above_hull_meV_per_atom": 0, "magnetic_order": "none"}, "notes_on_the_results": {"notes": ["The conductivity would be 10% higher without four-phonon scattering, and 1% lower in the relaxation-time approximation.", "Our own correction for the longest sound waves, which phono3py's mesh samples poorly, gives 9% of the conductivity.", "Tunnelling isn't calculated again for the mean values without four-phonon scattering, with one isotope of each element and in grains, but is held at 0.09 W/(m K).", "By the fitted force constants, the lowest optical mode at Γ is 43 cm⁻¹, moving the atoms mostly along c, with 100% of its kinetic energy on Te (62% on Te1 and 38% on Te2); and the lowest mode of the waves that double the cell, at M, is 25 cm⁻¹, moving the atoms mostly perpendicular to c, with 62% of its kinetic energy on Ba and 38% on Te (38% on Te2). Under 40 cm⁻¹ the fit can be off by tens of cm⁻¹, and can hide a weak instability.", "A separate calculation of its harmonic spectrum, by frozen waves, found no imaginary mode at its own wavevectors."]}, "run_times": {"this_property": ["Drawing of randomly displaced supercells: 1 s on 4 vCPUs (Intel Xeon).", "r²SCAN+rVV10 single point, 46 runs: from 15 s (32 atoms, 4 k-points) to 34 s (24 atoms, 8 k-points) on 4 vCPUs (AMD EPYC), summing to 21 min.", "r²SCAN+rVV10 single point, 98 runs: from 7 s (40 atoms, 4 k-points) to 23 s (40 atoms, 2×2×2 k-mesh) on 16 vCPUs (AMD EPYC), summing to 22 min.", "r²SCAN DFPT permittivity and Born charges with their ground state (8 atoms, 80 k-points, further k-points of its own for the field's response): 21 s on 16 vCPUs (AMD EPYC).", "phono3py and FourPhonon, phonon Boltzmann transport with three-phonon scattering and randomly sampled four-phonon processes, after a fit of force constants to given forces (8 atoms, 1,377 three-phonon q-points): 3.3 min on 16 vCPUs (AMD EPYC).", "Together these used 8.4 vCPU-hours."]}}